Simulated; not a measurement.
{"formula": "Ca6PdAu5", "space_group": "Cmmm", "property": "plasma frequency and Fermi velocity", "method": {"name": "r²SCAN", "program": "The DFT code and BoltzTraP2 26.3.1", "known_error": "In our tests on 28 metals, its plasma frequencies missed the measured ones by 13% in the median and were mostly too high, most of all in the magnets Fe and FeSn, at 1.7 and 2.6 times the measured."}, "notes": ["BoltzTraP2 interpolated the bands from 16704 irreducible k-points. The sums over the Fermi surface are at 300 K, without spin–orbit coupling. The plasma frequency is Drude's, unscreened. All electrons are taken to have one mean free path λ, which isn't calculated. Correlations that make electrons heavier are left out."], "values": {"plasma_frequency_eV": 6.03, "rms_fermi_velocity_1e5_m_per_s": 7.16, "resistivity_times_mean_free_path_1e-16_ohm_m2": 10.6, "lowest_plasma_frequency_eV": 6.01, "highest_plasma_frequency_eV": 6.05, "resistivity_times_mean_free_path_along_best_axis_1e-16_ohm_m2": 10.4, "resistivity_times_mean_free_path_along_worst_axis_1e-16_ohm_m2": 10.7}, "structure": {"cell": {"a": 5.066, "b": 15.198, "c": 7.198}, "sites": [["Ca", "4k", 0, 0, 0.2485], ["Ca", "8n", 0, 0.3343, 0.2483], ["Pd", "2b", 0.5, 0, 0], ["Au", "2c", 0.5, 0, 0.5], ["Au", "4i", 0, 0.1634, 0], ["Au", "4j", 0, 0.1677, 0.5]], "relaxed_in": "r²SCAN", "starting_structure": "a calculated one from the Alexandria database"}, "ground_state": {"method": "r²SCAN", "program": "dft", "energy_above_hull_meV_per_atom": 38, "magnetic_order": "none"}, "notes_on_the_results": {"notes": ["The plasma frequency is 6.05 eV along b, 6.02 along c and 6.01 along a, with a root mean square of 6.03. On their own k-mesh, these sums have 0.63 states per eV and atom at the Fermi level.", "The resistivity times λ is 10.4 × 10⁻¹⁶ Ω m² along c, 10.6 along b and 10.7 along a, with a harmonic mean of 10.6."]}, "run_times": {"this_property": ["r²SCAN single point with band energies, 37 runs (12 atoms, 160 k-points): from 14 s (bands at 60 k-points) to 51 s (bands at 983 k-points) on 16 vCPUs (AMD EPYC), summing to 23 min.", "BoltzTraP2, band interpolation and Boltzmann transport, 5 runs (12 atoms, 7 bands): from 12 s (60 irreducible k-points) to 34 s (2,290 irreducible k-points) on 4 vCPUs (AMD EPYC), summing to 96 s.", "BoltzTraP2, band interpolation and Boltzmann transport, 2 runs (12 atoms, 7 bands): 2.2 min (6,318 irreducible k-points) and 17 min (16,704 irreducible k-points) on 32 vCPUs.", "Together these used 16 vCPU-hours."]}}